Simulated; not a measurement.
{"step": "SiH3N(CH3)2* → SiH2N(CH3)2* + H*", "covered_by": "Si*, 21 in the cell, or 16.9 a nm²", "face": "tetragonal MoSi₂(112)", "about": "Part of a network of reactions for the thermal atomic layer deposition of MoSi2 on itself. The slab was cut from the crystal at rev-vdW-DF2's lattice (a = 3.215, c = 7.867 Å), and is 8.3 Å thick, with its lowest 57% of atoms held and Si outermost. In rev-vdW-DF2 it had the lowest surface energy of 19 endings of 9 low-index faces that aren't polar, each in its smallest cell, at chemical potentials midway between those of the film's equilibria with its two neighbouring solids. In rev-vdW-DF2's tests of this slab with Cl, CO and an adatom, a finer k-mesh than the energies' moved an energy of adsorption by up to 0.02 eV (1.8%), a wider cell (where the site was the same) by 0.03 eV (2.3%), and more held layers by 0.09 eV (7.4%), where the percentages are of those energies' mean size. Its outer atoms shift off their symmetric places, in patterns that lie within 0.02 eV a cell of one another. The film is taken to be this form of the crystal, though it may grow in another, or be amorphous.", "method": "Plane-wave PAW DFT in our DFT code. rev-vdW-DF2 made the structures and vibrations, from starts that learned potentials proposed, and r²SCAN+rVV10, optB88-vdW and RPBE are single points on those structures. optB88-vdW is close kin to rev-vdW-DF2, so their agreement shows little. RPBE has no dispersion, so it binds large fragments too weakly, to the slab and to each other. A star marks what is adsorbed. Energies are electronic, with no zero-point energy unless they say so. PET-MAD ran with D3 dispersion. The slab is Mo24Si60, with its lowest 48 atoms held, in a cell of 1.24 nm² by 30 Å, with a dipole correction. Its k-mesh is 2×2 shifted for structures and 3×3 for energies, which are extrapolated from a Gaussian smearing of 0.2 eV. Each energy had a search for lower electronic states. rev-vdW-DF2's also tested for a magnet, and the other methods have spin only where it found one. In a bond or a structure the slab's atoms are marked (s) and the layer's (l), and z is from the slab's highest atom under the layer alone. Atoms count as bonded within 1.22 times the sum of their covalent radii plus 0.1 Å, and hollows of different stacking aren't told apart. Wavenumbers are with the slab held still, so by the reduced mass the stretch of a bond to one of its atoms is too low, by up to about half where that atom is much the lighter. The layer is held still too, so the stretch of a heavy atom's bond to one of its light atoms can be several times too low. The layer serves as the surface. Its atoms stay near their places in the lowest arrangement found in which all touch the slab, and none of the slab's moves by over about 1.8 Å. Each energy is taken against that layer alone. Whatever the equation names is added to the whole layer. Whether such a layer would form, or last at a process's temperature, isn't tested here. Each reactant and product is at its lowest found, in a cell of its own with the whole layer. But SiH3N(CH3)2* was sought by landing the free molecule, so a lower form may lie behind a barrier. A path may pass through such a form, and the values still count from the given one.", "the_layer_alone_in_rev-vdW-DF2": {"copies_by_their_bonds": {"Si to 1 Si": 10, "Si to 1 Mo and 2 Si": 5, "Si to 1 Mo and 3 Si": 2, "no bond to the slab": 2, "Si to 1 Mo and 1 Si": 1, "Si to 1 Mo and 4 Si": 1}, "contacts_of_bonding_length_between_copies": {"Si–Si": 33}, "it_rebuilds_the_face": "It moves atoms of the slab by up to about 1.6 Å."}, "search": "The learned potential PET-MAD began 18 scans and 40 guesses with the bonds half made, and refined the lowest. DFT tried 2 of its lowest paths, and a lower one may exist. Moves between sites are taken to be faster than the step.", "known_errors": ["Against 15 barriers of small molecules on Ru, Rh, Ir and NiAl, derived from measurements (three are those of functionals that match molecular beams, one of them RPBE), the mean absolute error was 0.41 eV (46% of the mean size) in rev-vdW-DF2, 0.50 (55%) in r²SCAN+rVV10, 0.35 (39%) in optB88-vdW and 0.16 (18%) in RPBE. On average rev-vdW-DF2 put the 7 from the gas 0.56 eV (77%) too low, the 5 splittings on the surface 0.29 eV (31%) too low and the 3 recombinations 0.28 eV (22%) too high. In rev-vdW-DF2, 29 differences between them of over 0.2 eV (0.87 on average) were 58% off, and 86% had the right sign. So rev-vdW-DF2 missed our pass mark (0.2 eV and 25%, with differences under 50% off and 85% right in sign). RPBE met it. Trends between faces are barely tested. No measured case had a halogen, a precursor or a large ligand, or was on Mo or a silicide.", "That check is of clean faces. Among spectators only two values were checked, water's binding among O on Ru and CO's barrier to burning among O on Rh (with 0.44 of a layer, against the measured 0.5), and the mean absolute error was 0.18 eV (20% of the mean size) in rev-vdW-DF2, 0.33 (37%) in r²SCAN+rVV10, 0.18 (21%) in optB88-vdW and 0.27 (30%) in RPBE. These are too few for a pass.", "A lower arrangement may exist. A fragment that is no step's reactant has seldom had such a start.", "Of 161 random states and tops on covered faces, a search twice as long from another seed found one lower by over 0.1 eV for 29 (18%), by 1.12 eV at most, and only a higher one for 25. It found one for 1 of the 2 that had none.", "In 14 random cases with no spin in the narrower cells, VASP's r²SCAN+rVV10 gave the saddles' heights over their two ends within 0.008 eV of this program's on average (1.0% of their mean size), and 0.04 eV at worst."], "outcome": "The top is a saddle that was converged on DFT's forces, with a negative curvature along its mode. DFT relaxations from its two sides gave the structures before and after it. Those could stop at 0.05 eV/Å, so either may be a shelf and no true minimum.", "top_above_the_reactants_eV": {"covered": {"rev-vdW-DF2": 1.0, "r²SCAN+rVV10": 1.09, "optB88-vdW": 1.09, "RPBE": 1.17, "range": "0.17 eV, 16% of their mean size (0.09 eV without RPBE)"}, "clean": {"rev-vdW-DF2": 0.41, "r²SCAN+rVV10": 0.48, "optB88-vdW": 0.47, "RPBE": 0.45}}, "top_above_the_free_molecule_eV": {"covered": {"r²SCAN+rVV10": -0.17, "optB88-vdW": -0.24, "RPBE": 0.9, "signs": "differ, but only by RPBE's"}, "clean": {"rev-vdW-DF2": -0.87, "r²SCAN+rVV10": -0.9, "optB88-vdW": -0.84, "RPBE": 0.22}}, "rise_of_the_top_from_the_clean_face_eV": {"r²SCAN+rVV10": 0.73, "optB88-vdW": 0.59, "signs": "agree"}, "rates": {"about": "By transition-state theory, at kT/h over the highest in free energy of the top and the two sides, with no tunnelling, diffusion or count of equivalent paths. Where two fragments meet, a constant is per site, and is to be multiplied by both coverages. The adsorbate's atoms vibrate harmonically on a rigid slab, with imaginary modes and those under 50 cm⁻¹ raised to that, which understates the entropy of what is loosely bound. They leave out the layer's own vibrations and the entropy of its arrangements. The products apart have no energy here, so no rise to them is counted.", "°C": [200, 300, 400], "forward": {"rev-vdW-DF2_zero_point_change_to_the_top_eV": -0.09, "rev-vdW-DF2_prefactor_over_the_top_at_300_°C_per_s": "5.3e+11", "log10_rate_constant_per_s": {"rev-vdW-DF2": [2.0, 3.7, 4.9], "r²SCAN+rVV10": [1.0, 2.9, 4.2], "optB88-vdW": [1.1, 2.9, 4.3], "RPBE": [0.2, 2.2, 3.7], "range": [1.8, 1.5, 1.2], "range_without_RPBE": [1.0, 0.8, 0.7]}}, "from_the_gas": {"about": "Of an ideal gas that is trapped at every collision, and then either leaves or takes this step, on 15 sites a nm².", "collisions_per_site_and_s_at_10_Pa": [9300.0, 8500.0, 7800.0], "log10_chance_per_collision": {"rev-vdW-DF2": [-3.8, -4.1, -4.2], "r²SCAN+rVV10": [-4.1, -4.3, -4.4], "optB88-vdW": [-3.3, -3.7, -3.9], "RPBE": [-15.5, -13.7, -12.5], "range": [12.2, 10.0, 8.6], "range_without_RPBE": [0.8, 0.6, 0.5]}}}, "in_rev-vdW-DF2": {"apart": {"SiH3N(CH3)2*": "N to 1 Si", "H*": "H to 1 Si"}, "along_the_path": {"before": {"eV_against_the_top_on_the_structures_mesh": -0.97, "parting_Si10–H13_Å": 1.48, "bonded": "N to 1 Si"}, "top": {"eV_against_the_top_on_the_structures_mesh": 0.0, "parting_Si10–H13_Å": 1.65, "bonded": "N to 1 Si; Si to 2 Si; H to 1 Si"}, "after": {"eV_against_the_top_on_the_structures_mesh": -0.6, "parting_Si10–H13_Å": 2.86, "bonded": "N to 1 Si; Si to 3 Si; H to 1 Si"}}, "at_the_top": {"bonds_to_the_slab_Å": {"N5–Si(l)": [1.96], "Si10–Si(l)": [2.71, 2.92], "H13–Si(l)": [1.79]}, "own_bonds_Å": {"C1–N5": 1.49, "N5–C6": 1.48, "N5–Si10": 1.96, "Si10–H11": 1.5, "Si10–H12": 1.51, "Si10–H13": 1.65}, "bader_charge_e": -0.43, "bader_charges_e": {"C1": 0.28, "N5": -1.47, "C6": 0.29, "Si10": 2.15}, "work_function_eV": {"the_layer_alone": 4.59, "with_it": 3.48}, "wavenumbers_cm-1": "193i 82 117 123 191 209 215 250 259 313 356 412 472 642 681 801 845 878 983 1011 1072 1084 1117 1146 1202 1382 1408 1426 1431 1446 1448 1994 2091 2921 2926 2988 2993 3019 3026", "structure_Å": "C1 0.00 0.00 5.34; H2 -0.81 -0.56 5.84; H3 0.69 0.41 6.10; H4 0.55 -0.69 4.69; N5 -0.58 1.11 4.54; C6 -1.31 2.04 5.42; H7 -2.13 1.50 5.93; H8 -1.73 2.86 4.84; H9 -0.63 2.45 6.18; Si10 0.78 2.02 3.46; H11 1.84 2.25 4.50; H12 -0.05 3.28 3.35; H13 1.20 0.55 2.84; Si(l) -1.65 0.47 3.03; Si(l) 1.23 2.72 0.89; Si(l) 0.11 -0.54 1.92"}}, "notes": ["SiH3N(CH3)2* is taken as it lands from the gas, with no full bond from its Si to the slab. A form with one may be much lower, and may be the one in which it lands on another face.", "The two faces' tops are bound in unlike ways, so their difference includes a change of path."], "doubts": ["Some of these results are doubtful; see the notes after them."], "notes_on_the_results": {"doubts": ["SiH3N(CH3)2* moves distant atoms of the slab or the layer by up to 0.6 Å, so its energy may include a change of the face itself.", "H* moves distant atoms of the slab or the layer by up to 0.57 Å, so its energy may include a change of the face itself.", "The top moves distant atoms of the slab or the layer by up to 0.61 Å, so its energy may include a change of the face itself."]}, "run_times": ["a search for a fragment's layers with the learned potential PET-MAD (113 atoms): 2,237 s on 16 vCPUs (AMD EPYC).", "anneals by molecular dynamics, and relaxations with a learned potential, and not DFT (105 atoms): 147 s on one shared H100.", "relaxations with a learned potential, and not DFT (105 atoms): 1 s on one shared H100.", "rev-vdW-DF2 relaxation of a slab in our DFT code, 5 runs (105 atoms): 83 to 248 s each on 16 vCPUs (AMD EPYC, Intel Xeon).", "rev-vdW-DF2 single point on a slab in our DFT code, with a search for lower electronic states, 6 runs (105 to 118 atoms): 43 to 846 s each on 16 vCPUs (AMD EPYC, Intel Xeon).", "a search for a fragment's poses with the learned potential PET-MAD (118 atoms): 1,269 s on 16 vCPUs (Intel Xeon).", "a search for a step's saddles with the learned potential PET-MAD (118 atoms): 3,553 s on 16 vCPUs (Intel Xeon).", "rev-vdW-DF2 search for a saddle and its ends in our DFT code, with the learned potential PET-MAD choosing the steps (118 atoms): 3,130 s on 16 vCPUs (Intel Xeon).", "r²SCAN+rVV10 single point on a slab in our DFT code, with a search for lower electronic states, 3 runs (105 to 118 atoms): 173 to 338 s each on 16 vCPUs (AMD EPYC, Intel Xeon).", "optB88-vdW single point on a slab in our DFT code, with a search for lower electronic states, 3 runs (105 to 118 atoms): 58 to 68 s each on 16 vCPUs (AMD EPYC).", "RPBE single point on a slab in our DFT code, with a search for lower electronic states, 3 runs (105 to 118 atoms): 39 to 79 s each on 16 vCPUs (AMD EPYC, Intel Xeon).", "rev-vdW-DF2 force constants of an adsorbate by finite differences in our DFT code, 3 runs (118 atoms): 357 to 997 s each on 16 vCPUs (AMD EPYC)."]}